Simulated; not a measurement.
{"formula": "BaFeF4", "space_group": "Cmc2_1", "property": "relaxed structure and ground state", "method": {"name": "RPBE", "program": "dft", "in_general": "The crystal is relaxed with density functional theory in a plane-wave PAW code, using RPBE, a GGA functional, with spin. DFT starts from a learned potential's guess (PET-MAD or PET-OMat) where that lies near the starting structure, and from the starting structure too where the guess goes far. A few collinear magnetic orders are tried wherever a moment survives, and the relaxation keeps the starting symmetry unless such an order lowers it. All this is at 0 K, for perfectly ordered crystals, without zero-point energy, spin–orbit coupling, a Hubbard U or long-range dispersion forces."}, "values": {"volume_Å3_per_atom": 16.91, "density_g_per_cm3": 4.4, "formation_energy_eV_per_atom": -2.832, "band_gap_eV": 0.67, "least_direct_gap_eV": 0.67, "magnetic_order": "antiferromagnetic", "net_spin_moment_μB_per_formula_unit": 0.0, "largest_atomic_spin_moment_μB": 3.32}, "structure": {"cell": {"a": 4.374, "b": 15.522, "c": 5.979}, "sites": [["Ba", "4a", 0, 0.1538, 0], ["Fe", "4a", 0, 0.4142, 0.041], ["F", "4a", 0, 0.0862, 0.5617], ["F", "4a", 0, 0.3053, 0.2344], ["F", "4a", 0, 0.3312, 0.7626], ["F", "4a", 0, 0.4705, 0.3979]], "relaxed_in": "RPBE", "starting_structure": "a measured one from the Crystallography Open Database", "before_relaxation": {"space_group": "Cmc2_1", "cell": {"a": 4.24, "b": 14.873, "c": 5.834}, "sites": [["Ba", "4a", 0, 0.1508, 0], ["Fe", "4a", 0, 0.4135, 0.0412], ["F", "4a", 0, 0.0799, 0.5474], ["F", "4a", 0, 0.3011, 0.239], ["F", "4a", 0, 0.331, 0.7636], ["F", "4a", 0, 0.4689, 0.3755]]}}, "measured": ["Measured at an unlisted temperature: a = 4.240 Å, b = 14.873 Å and c = 5.834 Å (Averdunk and Hoppe, Zeitschrift für anorganische und allgemeine Chemie 559, 111, 1988; COD 1539611). The relaxed volume is 10.3% larger. In the measured cell, the relaxed fractional coordinates put every atom within 0.11 Å of its measured place."], "notes_on_the_results": {"notes": ["Relaxed BaFeF₄: space group Cmc2_1, 12 atoms in the primitive cell, 16.91 Å³ per atom, 4.40 g/cm³", "Neighbours: Ba has 10 F (9 at 2.70 to 3.10 and 1 at 3.52 Å) [1 more F at 3.74 Å]. Fe has 6 F at 1.98 to 2.31 Å [FeF₆ octahedron, uneven bonds, angles 78 to 102°]. F1 has 2 Fe at 2.19 Å (174° apart) and 2 Ba at 2.82 and 3.52 Å. F2 has 1 Fe at 2.05 Å and 3 Ba (1 at 2.74 and 2 at 2.78 Å). F3 has 1 Fe at 2.11 Å and 3 Ba (2 at 2.70 and 1 at 3.10 Å). F4 has 2 Fe at 1.98 and 2.31 Å (138° apart) and 2 Ba at 2.98 Å. The shortest Ba–Fe distance is 3.66 Å.", "Formation energy: −2.832 eV per atom, from bcc Ba (space group Im-3m), ferromagnetic bcc Fe (space group Im-3m) and F₂ molecules.", "Magnetism: antiferromagnetic, with no net moment. Spins are opposed in all of the Fe–Fe pairs at 4.00 Å and in all at 4.37 Å. The spins form alternating (112) layers, 2.4 Å apart. The pairs that F bridges at over 140° are Fe–F–Fe at 4.37 Å (174°), all opposed. The moments within atomic spheres, whose radii are about 0.4 of each atom's shortest bond and so grow with it, are Fe ±3.32, F2 ±0.05, F3 ±0.04, F4 ±0.04 μB.", "This is the lowest state found from nine collinear starts. On the structure relaxed from parallel spins, rougher runs with fewer k-points give the states these energies in meV per Fe, by the share of Fe–Fe pairs that are opposed: this order (all at 4.02 Å, all at 4.37 Å and half at 6.30 Å), −29; half at 4.02 Å, all at 4.37 Å and half at 6.30 Å, −25; none at 4.02 Å, all at 4.37 Å and half at 6.30 Å, −20; all at 4.02 Å, none at 4.37 Å and none at 6.30 Å, −10.0; parallel, 0. With each relaxed and with the full k-points, this state lies 31 meV per Fe below parallel spins. The list leaves out further states, from −10.0 up.", "Band gap (RPBE): 0.67 eV, direct. That is in the zone of the magnetic cell, which is twice as large as the crystal's primitive cell and folds its bands."]}, "run_times": {"this_calculation": ["RPBE single point, 13 runs: from 8 s (12 atoms, 72 k-points, light settings) to 68 s (12 atoms, 288 k-points, spin-polarised) on 4 vCPUs (AMD EPYC), summing to 5.1 min.", "RPBE single point, 2 runs (24 atoms, spin-polarised): 17 s (40 k-points, light settings) and 43 s (100 k-points) on 16 vCPUs (AMD EPYC).", "RPBE relaxation, 2 runs (spin-polarised): 21 s (12 atoms, 135 k-points, 8 steps) and 30 s (24 atoms, 48 k-points, 6 steps) on 16 vCPUs (AMD EPYC).", "RPBE single point with band energies, 2 runs (24 atoms, 100 k-points, spin-polarised): 80 s (bands at 111 k-points) and 97 s (bands at 19 k-points) on 16 vCPUs (AMD EPYC).", "Together these used 97 vCPU-minutes."]}}